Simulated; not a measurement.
{"subject": "α-Ga₂O₃ with Mo on 1.56% of the Ga sites (6.5×10²⁰ cm⁻³)", "series": ["Dopants on 1.56% of the Ga sites of α-Ga₂O₃ (6.5×10²⁰ cm⁻³)", "Mo on Ga in α-Ga₂O₃"], "host": {"name": "α-Ga₂O₃", "space_group": "R-3c", "conventional_vectors_ang": {"a": [4.986, 0.0, 0.0], "b": [-2.493, 4.318, 0.0], "c": [0.0, 0.0, 13.444]}, "about": "Its lattice was relaxed beforehand in our DFT code, with r²SCAN.", "conduction_edge_at": "Γ", "valence_edge_at": "0.45 of the way from Γ to X"}, "cell": {"about": "One neutral dopant in a periodic cell with the undoped lattice, so the dopants form an ordered array, all of them substitutional, with no pairs, clusters or compensating defects. It doesn't show whether so much can be dissolved, or how much of it would be active in a real sample. In particular, one neutral dopant can't form a negative DX centre by taking another's electron.", "formula": "Ga63O96Mo", "nearest_dopants_apart_ang": 12.4, "vectors_ang": [[9.971, 5.757, 4.481], [-9.971, 5.757, 4.481], [0.0, -11.514, 4.481]]}, "structure": {"method": "r²SCAN in VASP 6.6.1 (our patched build), on a k-mesh of 3×3×3, through Γ, with our own optimiser. PBEsol first relaxed 7 starts with no symmetry in a cell of 80 atoms: the dopant on its site, with its neighbours moved out or in, with a bond broken in either of two ways, and shaken. r²SCAN then relaxed the lowest few there, each with the symmetry that it nearly had, and the best once more with no symmetry and a bond stretched. That search was repeated in a cell of 40 atoms, where free electrons cost more, and its best form, if new, was tried too. The lowest, and up to five others that might be lower at this concentration, were then relaxed in this cell. A form with less symmetry is taken only if it's lower by about 0.03 eV. In r²SCAN, a dopant whose valence differs from the replaced atom's began with a moment, and unless one is given lost it, or was lower without it. A hybrid's own relaxation, which wasn't run, might trap a carrier that this leaves free.", "known_error": "The search can miss a lower form for a dopant with two or more spare electrons. ", "site": "Ga site, beside 6 O", "point_group": "3", "keeps_the_site's_symmetry": true, "dopant's_move_ang": 0.05, "bonds_ang": ["O 2.065", "O 2.065", "O 2.065", "O 2.111", "O 2.111", "O 2.111"], "moment_bohr_magnetons": 3.0, "the_replaced_atom's_bonds_ang": ["O 1.927", "O 1.927", "O 1.927", "O 2.071", "O 2.071", "O 2.071"], "atoms_near_the_dopant_ang": ["Mo 0.000 0.000 0.000", "O -1.843 0.139 -0.921", "O 1.042 1.526 -0.921", "O 0.801 -1.666 -0.921", "O -0.762 -1.372 1.412", "O -0.808 1.346 1.412", "O 1.569 0.026 1.412", "Ga 0.000 0.000 2.837", "Ga -2.534 1.456 0.529", "Ga 0.006 -2.923 0.529", "Ga 2.528 1.467 0.529", "O -1.513 -2.881 -0.875", "O -1.739 2.751 -0.875", "O 3.252 0.131 -0.875", "Ga -2.510 -1.460 -1.720", "Ga -0.009 2.904 -1.720", "Ga 2.519 -1.444 -1.720", "O 1.740 -0.130 -3.119", "O -0.982 -1.442 -3.119", "O -0.757 1.572 -3.119", "Ga -2.510 -1.452 2.201", "Ga -0.002 2.900 2.201", "Ga 2.512 -1.448 2.201", "Ga 2.492 1.455 -2.307", "Ga -2.506 1.431 -2.307", "Ga 0.014 -2.886 -2.307", "O -3.474 -0.005 1.362", "O 1.732 3.011 1.362", "O 1.742 -3.006 1.362", "Ga 0.000 0.000 -3.936", "O 0.985 -1.441 3.612", "O 0.755 1.574 3.612", "O -1.740 -0.133 3.612"]}, "lattice_strain": {"method": "r²SCAN in VASP 6.6.1 (our patched build): the doped cell's stress, less the undoped cell's and corrected for the plane waves' cutoff and the forces left on its atoms, over the host's stiffness. This is the strain that would free the cell, to first order, averaged over the dopant's orientations. It includes the free carriers' own effect. The bands below are at the undoped lattice, and the gap's further change is the undoped host's under this strain, in r²SCAN.", "known_error": "Against measured lattices, for 17 dopants in Si, Ge, diamond, GaAs, GaSb and two oxides, the median error in the strain over the dopants' density was 0.25 Å³, or 9%, with every sign right, which passed our check. In those oxides, Nb's in SrTiO₃ was 1% too large, and Sn's in In₂O₃ 37% too small. It has no layered host.", "mean_linear_strain_percent": 0.135, "by_axis_percent": {"across c": 0.141, "along c": 0.125}, "linear_strain_over_the_dopants'_density_ang3": 2.09, "gap's_further_change_eV": -0.046}, "bands": {"method": "Each method is a self-consistent run in VASP 6.6.1 (our patched build) on the structure above, with a Gaussian smearing of 0.08 eV and no spin–orbit coupling. Our own script unfolds its orbitals by projecting them on the host's Bloch states. A doped cell's band edge is where most of the weight of the host's edge state has gone, so the dopant's own states may lie in the gap beyond it. Where the dopant splits degenerate states, an edge or valley is the mean of those that fold onto one k-point of the cell. Changes are from the same cell with no dopant, and an edge's own shift is against the mean potential at the cores of the host's atoms beyond the dopant's neighbours. A share on an atom is that of the weight within all the atoms' spheres. Carriers count as free where over half of their orbital (or 35%, if that gives a whole number of them) lies on the host's few states nearest the edge, or nearly all on its nearest dozen, and the edge itself holds some. Two filled orbitals that share one such state evenly count as one. The plane waves reach 430 eV, with the PAW files Ga_d_GW, Mo_sv and O_GW. The array folds host states near the conduction edge onto each other, and the dopant's self-consistent potential mixes them. The scattering potential is the root-mean-square matrix element between those that first become nearly level, about 1.04 eV from the edge and 0.59 Å⁻¹ apart, times the cell's volume. Where a second band is nearly level at the same wavevector, the mean includes the element with it too, which may be zero by symmetry. In the Born approximation the rate of scattering between them goes as its square. It isn't a mobility, and says nothing of scattering between other states. It's left out where the dopant mixes them strongly with further levels. Levels are from the doped cell's valence edge, and their ranges are over the k-points that were run. The dopant's own are the states with over a quarter of their weight on it, within the energies that were looked at.", "known_error": "Which of a dopant's carriers are bound, and its own levels, weren't checked against measurements, and one dopant in a cell can't be a mixture of charge states. Mo on 6.25% of In₂O₃'s In sites has no free electrons here in HSE06, though measured Mo-doped films have 2 to 5×10²⁰ cm⁻³. In our tests on F in ZnO and Al in Si, a cutoff of 620 eV with finer grids moved the meta-GGAs' change of gap, Fermi level and mass by at most 1%. For Al in 54 atoms of Si, a finer k-mesh moved HSE06's by 3%, 1% and under 1%. The array's shape matters. For 147 dopants in two shapes of cell, scaled to one concentration, r²SCAN's change of gap differed by a median of 0.012 eV (28% of it), and for one in ten by over 0.04 eV, or more than its own size. ", "r²SCAN, a meta-GGA": {"k_mesh": "3×3×3, through Γ", "spin": "It was started with a moment, and the array's moments are all parallel. An edge's level is the two spins' mean.", "outcome": "It gives no free carriers.", "moment_bohr_magnetons": {"cell": 3.0, "in_the_dopant's_sphere": 2.48, "in_its_neighbours'": 0.13}, "undoped_gap_eV": 3.513, "gap_change_eV": 0.066, "conduction_edge": {"shift_eV": 0.05, "weight_kept_percent": 98, "on_the_dopant_percent": 0.3, "minority_spin_over_majority_eV": 0.012}, "valence_edge": {"shift_eV": -0.016, "weight_kept_percent": 98, "on_the_dopant_percent": 0.1, "minority_spin_over_majority_eV": 0.005}, "gap_between_the_cell's_filled_and_empty_bands_at_the_k_points_run_eV": 0.738, "conduction_band_at_the_level_that_one_electron_for_each_dopant_would_reach": {"slope_over_the_undoped_band's": 0.99, "with_only_the_seven_nearest_put_down_to_the_array": 0.99, "with_the_array's_own_slowing": 0.99, "weight_kept_percent": 99, "on_the_dopant_percent": 0.3, "on_the_replaced_atom_when_undoped_percent": 0.8}, "scattering_potential_for_electrons_eV_ang3": 33.0, "impurity_bands_in_the_gap": [{"spin": "majority", "mean_eV": 2.75, "range_eV": [2.71, 2.83], "filled_percent": 100, "on_the_dopant_percent": 79, "on_its_neighbours_percent": 13, "can_hold_electrons": 3}], "dopant's_own_levels": [{"shell": "d", "lies": "in the gap", "spin": "majority", "mean_eV": 2.75, "range_eV": [2.71, 2.83], "filled_percent": 100, "on_the_dopant_percent": 79}, {"shell": "d", "lies": "in the conduction band", "spin": "minority", "mean_eV": 5.63, "range_eV": [5.52, 5.76], "filled_percent": 0, "on_the_dopant_percent": 71}, {"shell": "d", "lies": "in the conduction band", "spin": "majority", "mean_eV": 6.78, "range_eV": [6.73, 6.9], "filled_percent": 0, "on_the_dopant_percent": 30}], "energies_looked_at_eV": [-1.2, 7.1], "notes": ["The cell's own gap is narrower than that between these edges, since other states lie between them."]}, "TASK, a meta-GGA made for band gaps": {"k_mesh": "3×3×3, through Γ", "spin": "It was started with a moment, and the array's moments are all parallel. An edge's level is the two spins' mean.", "outcome": "It gives no free carriers.", "moment_bohr_magnetons": {"cell": 3.0, "in_the_dopant's_sphere": 2.61, "in_its_neighbours'": 0.0}, "undoped_gap_eV": 4.573, "gap_change_eV": 0.065, "conduction_edge": {"shift_eV": 0.05, "weight_kept_percent": 98, "on_the_dopant_percent": 0.2, "minority_spin_over_majority_eV": 0.019}, "valence_edge": {"shift_eV": -0.015, "weight_kept_percent": 98, "on_the_dopant_percent": 0.1, "minority_spin_over_majority_eV": 0.004}, "gap_between_the_cell's_filled_and_empty_bands_at_the_k_points_run_eV": 1.617, "conduction_band_at_the_level_that_one_electron_for_each_dopant_would_reach": {"slope_over_the_undoped_band's": 0.99, "with_only_the_seven_nearest_put_down_to_the_array": 0.99, "with_the_array's_own_slowing": 0.98, "weight_kept_percent": 98, "on_the_dopant_percent": 0.3, "on_the_replaced_atom_when_undoped_percent": 0.9}, "scattering_potential_for_electrons_eV_ang3": 37.0, "impurity_bands_in_the_gap": [{"spin": "majority", "mean_eV": 2.94, "range_eV": [2.91, 3.01], "filled_percent": 100, "on_the_dopant_percent": 79, "on_its_neighbours_percent": 13, "can_hold_electrons": 3}], "dopant's_own_levels": [{"shell": "d", "lies": "in the gap", "spin": "majority", "mean_eV": 2.94, "range_eV": [2.91, 3.01], "filled_percent": 100, "on_the_dopant_percent": 79}, {"shell": "d", "lies": "in the conduction band", "spin": "minority", "mean_eV": 6.51, "range_eV": [6.39, 6.67], "filled_percent": 0, "on_the_dopant_percent": 72}, {"shell": "d", "lies": "in the conduction band", "spin": "majority", "mean_eV": 7.02, "range_eV": [6.87, 7.26], "filled_percent": 0, "on_the_dopant_percent": 47}], "energies_looked_at_eV": [-1.2, 8.1], "notes": ["The cell's own gap is narrower than that between these edges, since other states lie between them."]}, "LAK, a meta-GGA made for gaps and bonding": {"k_mesh": "3×3×3, through Γ", "spin": "It was started with a moment, and the array's moments are all parallel. An edge's level is the two spins' mean.", "outcome": "It gives no free carriers.", "moment_bohr_magnetons": {"cell": 3.0, "in_the_dopant's_sphere": 2.51, "in_its_neighbours'": 0.14}, "undoped_gap_eV": 3.834, "gap_change_eV": 0.067, "conduction_edge": {"shift_eV": 0.052, "weight_kept_percent": 98, "on_the_dopant_percent": 0.3, "minority_spin_over_majority_eV": 0.013}, "valence_edge": {"shift_eV": -0.016, "weight_kept_percent": 98, "on_the_dopant_percent": 0.1, "minority_spin_over_majority_eV": 0.005}, "gap_between_the_cell's_filled_and_empty_bands_at_the_k_points_run_eV": 1.144, "conduction_band_at_the_level_that_one_electron_for_each_dopant_would_reach": {"slope_over_the_undoped_band's": 0.99, "with_only_the_seven_nearest_put_down_to_the_array": 0.99, "with_the_array's_own_slowing": 0.99, "weight_kept_percent": 99, "on_the_dopant_percent": 0.3, "on_the_replaced_atom_when_undoped_percent": 0.9}, "scattering_potential_for_electrons_eV_ang3": 34.0, "impurity_bands_in_the_gap": [{"spin": "majority", "mean_eV": 2.67, "range_eV": [2.63, 2.75], "filled_percent": 100, "on_the_dopant_percent": 79, "on_its_neighbours_percent": 13, "can_hold_electrons": 3}], "dopant's_own_levels": [{"shell": "d", "lies": "in the gap", "spin": "majority", "mean_eV": 2.67, "range_eV": [2.63, 2.75], "filled_percent": 100, "on_the_dopant_percent": 79}, {"shell": "d", "lies": "in the conduction band", "spin": "minority", "mean_eV": 5.9, "range_eV": [5.82, 6.02], "filled_percent": 0, "on_the_dopant_percent": 74}, {"shell": "d", "lies": "in the conduction band", "spin": "majority", "mean_eV": 7.01, "range_eV": [6.87, 7.16], "filled_percent": 0, "on_the_dopant_percent": 35}], "energies_looked_at_eV": [-1.2, 7.4], "notes": ["The cell's own gap is narrower than that between these edges, since other states lie between them."]}, "no_result": {"HSE06": "It wasn't run in this cell."}, "agreement": "The methods agree on the number of free carriers. At the undoped lattice the gap widens in r²SCAN, TASK and LAK."}, "run_times": ["PBEsol relaxation of a doped cell in VASP, 7 runs (80 atoms): 388 to 1,801 s each on 16 vCPUs (AMD EPYC, Intel Xeon).", "r²SCAN relaxation of a doped cell in VASP, 7 runs (40 to 160 atoms): 782 to 10,412 s each on 32 vCPUs (AMD EPYC, Intel Xeon).", "PBEsol relaxation of a doped cell in VASP, 7 runs (40 atoms): 153 to 638 s each on 8 vCPUs (AMD EPYC, Intel Xeon).", "r²SCAN bands of the doped cell in VASP (160 atoms): 5,203 s on 32 vCPUs (AMD EPYC).", "r²SCAN bands of the undoped cell in VASP (160 atoms): 2,200 s on 32 vCPUs (AMD EPYC).", "TASK bands of the doped cell in VASP (160 atoms): 3,773 s on 32 vCPUs (Intel Xeon).", "TASK bands of the undoped cell in VASP (160 atoms): 2,181 s on 32 vCPUs (AMD EPYC).", "LAK bands of the doped cell in VASP (160 atoms): 4,278 s on 32 vCPUs (AMD EPYC).", "LAK bands of the undoped cell in VASP (160 atoms): 1,767 s on 32 vCPUs (AMD EPYC).", "r²SCAN stress of the doped cell in VASP (160 atoms): 8,928 s on 32 vCPUs (Intel Xeon).", "r²SCAN stress of the undoped cell in VASP (160 atoms): 3,319 s on 32 vCPUs (AMD EPYC)."]}